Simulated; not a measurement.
{"formula": "BaIn2O4", "space_group": "P2_1/m", "property": "point defect", "of": {"defect": "interstitial O"}, "method": {"name": "r²SCAN supercell at one k-point, searched from several starting structures in PBEsol, relaxed in VASP, given its energies by single points in our DFT code, corrected for its size, and set against HSE06's band edges", "program": "VASP 6.6.1 for the supercells' structures, with our DFT code for their energies, our DFT code for the band edges and the permittivity, and pydefect 0.10.1 for the correction", "known_error": "This sort of defect wasn't checked systematically, but donors' levels deeper than 0.1 eV were 0.4 eV from measured ones on average, and anion vacancies' 0.6 eV; formation energies were 0.5 eV off for Schottky and Frenkel pairs, nearly all in halides, and a like calculation of neutral oxygen vacancies was 0.8 eV off. All those tests but the oxygen vacancies' had VASP's energies for the supercells, and not our DFT code's. The cells weren't relaxed again in our DFT code, which would usually change the energies only slightly. A capture's relaxation and emission peak are more sensitive to that."}, "notes": ["Charges from +2 to −2 were calculated, in a supercell of 70 atoms whose images lie 10.2 Å apart. There, at one mean-value k-point, away from Γ, VASP relaxed 17 defect structures with PBEsol, and then, with r²SCAN, the best at each charge that the defect held. A relaxation stops, often at its first step in the second functional, once it is predicted to gain under 4 meV more in the first or 8 meV in the second, and that gain is counted. One that runs out of steps may have up to 50 meV left. The size correction (after Kumagai and Oba) uses a static permittivity of 10.5 to 13.6 by axis.", "The remaining notes are on the crystal's structure and ground state.", "The gap in r²SCAN is typically 20 to 30% too narrow, by our tests."], "caution": "Some of these results are doubtful; see the notes after them.", "structure": {"cell": {"a": 6.379, "b": 4.352, "c": 8.09, "beta": 101.19}, "sites": [["Ba", "2e", 0.2315, 0.25, 0.4267], ["In", "2e", 0.3457, 0.25, 0.8684], ["In", "2e", 0.8442, 0.25, 0.8883], ["O", "2e", 0.0396, 0.25, 0.6946], ["O", "2e", 0.1454, 0.25, 0.0702], ["O", "2e", 0.5593, 0.25, 0.6895], ["O", "2e", 0.6376, 0.25, 0.0693]], "relaxed_in": "r²SCAN", "starting_structure": "a calculated one from the Open Quantum Materials Database"}, "values": {"host_band_gap_eV": 3.7, "stable_charges": [2, 1, 0, -1, -2], "transition_levels": [{"charges": "+2/+1", "above_valence_band_eV": 0.71, "below_conduction_band_eV": 2.99}, {"charges": "+1/0", "above_valence_band_eV": 0.75, "below_conduction_band_eV": 2.95}, {"charges": "0/-1", "above_valence_band_eV": 2.33, "below_conduction_band_eV": 1.37}, {"charges": "-1/-2", "above_valence_band_eV": 2.68, "below_conduction_band_eV": 1.02}], "formation_energy_with_fermi_level_at_valence_band_top_eV": {"+2": 0.48, "+1": 1.19, "0": 1.94, "-1": 4.28, "-2": 6.96}, "formation_energy_with_fermi_level_in_mid_gap_eV": 1.94, "growth_for_these_energies": {"favours_the_defect": "most", "chemical_potentials_from_elements_at_0_K_eV": {"O": -1.1}, "in_equilibrium_with": ["O₂ gas at 1000 K and 1 bar"]}, "opposite_growth": {"chemical_potentials_from_elements_at_0_K_eV": {"O": -3.18}, "in_equilibrium_with": ["elemental In", "solid Ba₂In₂O₅ from the Materials Project"], "adds_to_formation_energy_eV": 2.08}, "unpaired_electrons": {"+2": 0, "+1": 1, "0": 0, "-1": 1, "-2": 0}, "capture_of_a_carrier": {"charge_before": -1, "captures": "hole", "zero_phonon_line_eV": 2.33, "relaxation_energy_eV": null, "mean_phonon_energy_meV": null, "huang_rhys_factor": null, "classical_barrier_to_nonradiative_capture_eV": null, "emission_peak_if_radiative_eV": null, "emission_width_at_300_K_eV": null}}, "ground_state": {"method": "r²SCAN", "program": "our DFT code", "energy_above_hull_meV_per_atom": 0, "magnetic_order": "none"}, "notes_on_the_results": {"notes": ["Aligned by the mean electrostatic potential, HSE06's valence-band top lies 0.72 eV below r²SCAN's, and its conduction-band bottom 0.21 eV above r²SCAN's, whose gap is 2.78 eV with the supercell's settings. Unless it is said below, a deep level stays put while those edges move, so its depth changes by that edge's shift.", "The formation energies and levels are from single points in our DFT code with r²SCAN, at the same k-point, on the structures that VASP relaxed: the perfect cell's and the defect's at charges of +2, +1, 0, −1 and −2. The elements' energies are our DFT code's too, as the chemical potentials are. The structures, the spins, the orbitals that decide which states count and the relaxation that follows a capture are VASP's. So are r²SCAN's own gap and band edges above, and the energy by which the perfect crystal traps a carrier, which therefore compares only roughly with the energies here.", "At a charge of −2, it has 1 In at 2.33 Å, 4 Ba at 2.51 to 2.97 Å and 2 O at 2.68 to 2.83 Å. At a charge of −1, with one unpaired electron and 83% of the atoms' spin on one O, it has 7 O at 2.52 to 2.96 Å, 4 Ba at 2.63 to 2.99 Å and 2 In at 2.91 Å. At a charge of 0, it has 1 O at 1.49 Å. At a charge of +1, with one unpaired electron and 55% of the atoms' spin on two O, it has 1 O at 1.42 Å. At a charge of +2, it has 2 O at 1.49 Å.", "From its element at 0 K, whatever else that would form, it costs 1.10 eV less.", "At a charge of −1 the defect can capture a hole from the valence-band top, which frees 2.33 eV. The energy that the atoms then give to phonons is uncertain, since before they move the captured carrier may lie partly in a band, so it isn't given, and nor is what follows from it. Any error in HSE06's gap passes into these energies. The hole is taken from its band's edge, though by this method it first traps itself in this crystal, by 0.34 eV, which would lower the zero-phonon line by as much.", "O₂ is taken as no richer than at 1000 K and 1 bar, and all else is at 0 K. With the Fermi level less than 0.22 eV below the conduction-band bottom its energy is below zero, so it would form until it had pushed the Fermi level back.", "The level (+2/+1) lies inside r²SCAN's own valence band, and would leave the gap if it moved with that edge to HSE06's. The charge +1 is stable by only 0.02 eV, which is within this method's error, so it may not be stable at all. Each charge's spin was chosen at a k-point that splits degenerate levels, and in PBEsol unless another came close there, so a higher one may be the true one. Only its likeliest places were calculated, so a lower one may have been missed. Only the nearest neighbours are listed, so longer bonds may be left out. HSE06 often makes so wide a gap too narrow, by a few tenths of an eV or, in the widest, by over 2 eV, so levels may lie further from one edge or both than is given, and one just inside the true gap may be missed. The edges' error also passes into the formation energies of charged states, and of those with a shallow or localised carrier."]}, "run_times": {"this_property": ["Our DFT code, r²SCAN single point (14 atoms, 48 k-points): 9 s on 4 vCPUs (AMD EPYC).", "Our DFT code, HSE06 single point with band energies (14 atoms, 50 k-points, bands at 1 k-point): 73 s on 16 vCPUs (AMD EPYC).", "Our DFT code, r²SCAN single point with band energies (14 atoms, 80 k-points, bands at 4 k-points): 11 s on 4 vCPUs (AMD EPYC).", "Our DFT code, r²SCAN DFPT Γ-point phonons, permittivity and Born charges with their ground state (14 atoms, 72 k-points, further k-points of its own for the field's response): 38 s on 16 vCPUs (AMD EPYC).", "pydefect, finite-size charge corrections, 17 runs: 2 to 3 s each on 4 vCPUs (AMD EPYC), summing to 43 s.", "Our DFT code, r²SCAN single point, 6 runs (1 k-point): from 30 s (71 atoms, charged cell) to 61 s (71 atoms, spin-polarised, charged cell) on 4 vCPUs (Intel Xeon), summing to 4.3 min.", "Its runs, timed or not, include those on the perfect crystal, and any on an element, but not those behind its hull of competing phases."]}}